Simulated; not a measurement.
{"formula": "Ir2CuB", "space_group": "Cmcm", "property": "electric field gradients and quadrupole couplings", "method": {"name": "r²SCAN", "program": "dft", "known_error": "These runs use's own PAW data, which differ from the ground state's."}, "notes": ["The gradients are for atoms at rest. Vzz is the tensor's principal value of largest size. A coupling is the size of eQVzz/h, for the isotope's tabulated quadrupole moment Q (Stone, IAEA, INDC(NDS)-0833, 2021).", "Spin–orbit coupling is left out, which can move the gradients at and beside Ir. In our tests it moved some heavy elements' by next to nothing, and Bi's in Bi₂Se₃ by over half."], "caution": "Some of these results are doubtful; see the notes after them.", "values": {"sites": {"Ir": {"Vzz_1e21_V_per_m2": -15.2, "asymmetry": 0.23, "Vzz_axis": "along c", "isotope": "191Ir", "quadrupole_coupling_size_MHz": 299, "highest_NQR_line_MHz": 151}, "Cu": {"Vzz_1e21_V_per_m2": -0.75, "asymmetry": 0.66, "isotope": "63Cu", "quadrupole_coupling_size_MHz": 4.01, "highest_NQR_line_MHz": 2.14}, "B": {"Vzz_1e21_V_per_m2": -0.25, "asymmetry": 0.06, "isotope": "11B", "quadrupole_coupling_size_MHz": 0.243, "highest_NQR_line_MHz": 0.122}}}, "structure": {"cell": {"a": 2.857, "b": 11.623, "c": 5.69}, "sites": [["Ir", "8f", 0, 0.1473, 0.0052], ["Cu", "4c", 0, 0.5007, 0.25], ["B", "4c", 0, 0.2898, 0.25]], "relaxed_in": "r²SCAN", "starting_structure": "a calculated one from the Alexandria database"}, "ground_state": {"method": "r²SCAN", "program": "dft", "energy_above_hull_meV_per_atom": 24, "magnetic_order": "none"}, "notes_on_the_results": {"notes": ["By Löwdin's projections in the DFT code, Ir's d orbitals hold 7.95 electrons, and dxy + dx²−y² − (dxz + dyz)/2 − dz² is +0.03, with z along the axis of Vzz. These counts move charge from anions to cations, so they compare only between sites with like neighbours, and to about 0.03 electron. A positive imbalance makes Vzz more positive, but uneven p orbitals, which aren't counted, often outweigh it.", "The gradient at Ir is less sure than the known error says.", "At Cu and B, a coarser mesh of k-points may change the gradient by up to a quarter, or by 0.04 × 10²¹ V/m² where it is small."]}, "run_times": {"this_property": ["r²SCAN single point with electric field gradients (8 atoms, 4,320 k-points): 2.1 min on 4 vCPUs (Intel Xeon).", "r²SCAN single point with electric field gradients on a coarser k-mesh as a check (8 atoms, 2,160 k-points): 56 s on 4 vCPUs (Intel Xeon).", "r²SCAN single point (8 atoms, 1,120 k-points): 38 s on 4 vCPUs (AMD EPYC).", "Together these used 15 vCPU-minutes."]}}